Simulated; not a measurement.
{"material": "amorphous SiO₂/largely crystalline HfO₂ with an oxide layer of 50% Li and 50% Ti", "family": "dipole layers between amorphous silica and largely crystalline hafnia", "design": {"dopant": "Li", "codopant": "Ti", "share": 50}, "added_cations_1e14_per_cm2": {"Li": 3.63, "Ti": 3.63}, "method": "Learned potentials made this structure. NEP89 quenched the two films, and PET-MAD relaxed them, and then, with every mass set to 25 u, melted the middle of the stack at 5000 K, held it at 3200 K for 4.5 ps, cooled it to 1400 K in 9 ps and then to 100 K, and relaxed it. r²SCAN at 500 eV (PAW, Γ point, dipole correction) then relaxed it for up to 12 steps, towards 0.12 eV/Å. Atoms tagged 0 stayed where the potentials put them, and those tagged 2 moved as one body. The undoped stacks' and crystalline oxides' values were calculated beforehand in the DFT code, with the same PAW files. A threshold shift is the vacuum step of a blank, which is the same stack with a layer of HfO₂, less this stack's.", "check_against_measurements": "This method missed its check: for six elements, differences between mean shifts were 0.32 V off, where 0.25 was allowed and predicting no change gives 0.44. That supports a large change's direction, and not its size. The other quantities are unchecked. No measured shift was compared for Li. Measured with Ti alone, in other stacks: about +0.25 V for 1 nm of its oxide (Maeng et al., Applied Physics Letters 96, 082905, 2010).", "limits": "There is no silicon channel, gate metal or fixed charge, and the layer was put at the interface by hand. The potentials have no explicit long-range electrostatics. PET-MAD's energies favour large dipoles more than r²SCAN's do, so it probably exaggerates differences between layers. The slab's free faces can set its gap. The melt's height is fixed by an assumed volume for each oxide, which the added thickness mostly repeats.", "note": "This is one small glass. Its step scatters from glass to glass by 0.6 to 1.2 V, depending on the layer, so only the mean of many is a prediction. A state's shares are as the DFT code divides it among the atoms, and another division would give other shares.", "zero_of_the_shifts": "The blank only adds HfO₂ to HfO₂, which should shift nothing, yet its vacuum step lies 0.26 ± 0.05 V from that of the stack with no layer, for an unknown cause. So the zero of these shifts is unsure by about that much, and those from the blank were mostly more negative than the measured ones.", "threshold_shift_of_all_cells_V": {"mean": -0.652, "standard_error": 0.075, "cells": 128, "mean_from_the_stack_with_no_layer": -0.387}, "r2SCAN": {"vacuum_step_hafnia_less_silica_eV": -1.71, "slab_gap_eV": 3.478, "highest_filled_state_shares": {"O": 0.95, "Si": 0.01, "Hf": 0.03, "Ti": 0.01, "Li": 0.0}, "lowest_empty_state_shares": {"O": 0.19, "Si": 0.0, "Hf": 0.04, "Ti": 0.76, "Li": 0.0}, "threshold_shift_V": 0.608, "largest_force_left_eV_per_angstrom": 0.073, "dopants": {"Li": {"effective_coordination_number": 2.69, "oxygen_bond_angstrom": 1.964, "share_of_its_oxygens_on_Si": 0.7, "share_of_its_oxygens_on_Hf": 0.4}, "Ti": {"effective_coordination_number": 4.89, "oxygen_bond_angstrom": 1.912, "share_of_its_oxygens_on_Si": 0.21, "share_of_its_oxygens_on_Hf": 0.84}}, "Si_O_Si_bridges": 43, "oxygens_on_one_Si": 11, "O_O_bonds": 0}, "structure_from_the_learned_potentials": {"cell_angstrom": [10.5, 10.5, 28.0], "elements": "O Si O Si O O Si Si O Si O Si O O O O Si O O O O Si Si O O O Si O O O O O Si O O O O Si O O O O Si O O Si Si Si O O O Si O O Si O O O O O O Si Si O O O O O Si Si Si Si O O O O O Hf O Hf O Hf O O O O Hf O O O Hf O O O Hf Hf O O O O O Hf O O O Hf O O O O O Hf Hf Hf Hf Hf Hf O O Hf O O O O Hf Hf O Hf O O Hf O Hf O O O O Hf Hf Hf O O O O O Ti Li O O O Li Ti Li O O O O O Li Ti O Ti", "tags": "110001111000001110101000011001101010100010010100000011001001111111111100121211121111221212211211111221221222122112122122212212122222111122121211111111111111111111", "positions_angstrom": [[3.772, 10.231, 13.115], [7.289, 3.64, 10.908], [5.775, 4.204, 5.548], [0.482, 7.724, 6.192], [7.397, 4.171, 7.558], [2.792, 3.652, 9.968], [4.491, 7.449, 11.696], [4.246, 9.159, 14.217], [3.105, 1.672, 11.803], [7.151, 4.893, 6.112], [1.87, 5.605, 8.427], [2.647, 4.184, 8.437], [4.549, 8.046, 6.45], [10.038, 4.964, 7.423], [6.812, 2.632, 9.675], [7.253, 5.067, 10.162], [6.61, 6.469, 9.717], [0.224, 9.252, 5.647], [7.787, 7.532, 9.447], [6.677, 8.81, 7.562], [9.524, 0.613, 11.992], [1.114, 0.074, 6.1], [10.056, 5.0, 5.792], [2.691, 8.866, 8.353], [0.391, 0.531, 7.468], [2.477, 4.044, 12.609], [2.306, 2.974, 11.355], [0.072, 7.45, 7.767], [1.223, 1.496, 5.319], [10.175, 5.962, 9.941], [1.282, 9.282, 12.972], [8.544, 4.627, 5.288], [2.467, 8.914, 9.982], [0.797, 4.043, 5.312], [0.733, 2.68, 11.355], [3.434, 2.932, 5.603], [6.839, 9.99, 10.015], [5.918, 7.465, 7.081], [4.088, 4.281, 7.702], [10.306, 6.548, 5.31], [3.386, 6.291, 11.765], [8.363, 1.619, 7.653], [0.286, 5.98, 8.448], [8.274, 4.09, 14.546], [2.669, 10.062, 6.153], [6.916, 3.381, 13.982], [9.507, 0.617, 8.276], [7.537, 9.067, 8.908], [5.611, 6.534, 8.373], [2.092, 7.518, 6.14], [8.942, 9.605, 8.38], [4.738, 3.371, 6.506], [9.239, 1.935, 15.715], [9.908, 1.343, 9.624], [7.131, 2.637, 8.043], [1.788, 3.089, 7.565], [7.04, 1.751, 13.964], [5.706, 2.26, 7.276], [6.842, 6.506, 6.144], [5.741, 3.828, 15.058], [3.964, 8.599, 10.646], [9.855, 1.923, 11.097], [2.281, 5.642, 12.746], [5.844, 6.912, 11.074], [0.811, 6.23, 12.304], [1.418, 7.76, 10.289], [4.805, 7.939, 13.222], [2.076, 10.253, 10.804], [2.326, 0.237, 12.476], [0.176, 7.056, 11.04], [1.808, 2.898, 5.928], [3.081, 8.616, 6.787], [2.1, 2.534, 18.794], [2.082, 8.927, 22.708], [6.923, 0.685, 16.839], [5.582, 8.925, 22.704], [7.834, 9.612, 13.314], [2.293, 9.231, 17.28], [9.023, 0.621, 18.946], [3.832, 2.527, 22.271], [2.072, 10.448, 19.025], [3.807, 1.455, 18.513], [7.957, 8.903, 15.993], [1.844, 7.654, 18.546], [3.835, 3.997, 20.88], [7.334, 3.996, 20.889], [1.869, 3.915, 17.298], [2.09, 6.484, 22.653], [4.112, 8.142, 17.544], [0.331, 4.0, 20.892], [7.331, 2.523, 22.275], [8.173, 6.081, 16.558], [5.655, 0.171, 19.023], [9.081, 6.483, 22.66], [3.629, 6.519, 18.562], [0.397, 1.322, 18.584], [3.899, 0.07, 17.092], [2.958, 8.816, 15.163], [1.055, 0.506, 16.764], [2.085, 3.676, 22.7], [7.336, 1.271, 20.689], [5.724, 9.484, 17.243], [3.84, 6.525, 20.694], [0.324, 1.274, 20.694], [3.665, 2.775, 16.847], [5.584, 5.114, 21.177], [0.329, 9.245, 20.895], [7.335, 6.523, 20.698], [2.349, 6.167, 14.252], [3.83, 9.245, 20.888], [9.08, 3.674, 22.708], [9.109, 4.044, 16.392], [5.272, 3.973, 17.011], [3.833, 7.776, 22.281], [1.248, 7.847, 14.398], [0.332, 7.779, 22.288], [9.082, 5.115, 21.184], [0.692, 8.299, 16.27], [5.583, 1.231, 22.64], [7.332, 7.775, 22.285], [3.831, 1.27, 20.689], [9.475, 7.668, 18.154], [7.334, 9.243, 20.89], [5.583, 6.481, 22.654], [7.975, 0.396, 15.067], [0.33, 2.527, 22.278], [5.636, 5.511, 18.715], [5.583, 10.359, 21.171], [0.334, 6.526, 20.703], [9.08, 8.926, 22.712], [2.08, 10.362, 21.177], [5.579, 3.673, 22.701], [7.529, 6.451, 18.512], [6.682, 8.16, 18.319], [5.432, 2.701, 18.658], [10.367, 3.054, 17.8], [2.08, 1.235, 22.645], [9.08, 10.363, 21.178], [7.231, 1.642, 18.562], [2.085, 5.116, 21.178], [9.179, 5.345, 19.132], [9.078, 1.232, 22.652], [9.727, 7.635, 14.338], [0.311, 5.451, 16.977], [9.919, 10.366, 14.583], [9.238, 7.693, 16.177], [5.068, 10.262, 10.254], [6.544, 3.731, 12.367], [1.6, 1.164, 13.704], [3.608, 5.245, 17.021], [6.873, 8.252, 14.194], [0.263, 6.444, 18.609], [7.484, 0.137, 11.688], [8.756, 3.084, 11.289], [1.188, 3.123, 15.512], [5.547, 9.428, 15.129], [7.495, 3.454, 17.452], [1.996, 5.226, 19.053], [2.609, 2.828, 14.202], [0.495, 1.371, 15.223], [9.62, 8.123, 11.587], [9.604, 9.466, 12.903]]}, "structure_after_r2SCAN": {"cell_angstrom": [10.5, 10.5, 28.0], "elements": "O Si O Si O O Si Si O Si O Si O O O O Si O O O O Si Si O O O Si O O O O O Si O O O O Si O O O O Si O O Si Si Si O O O Si O O Si O O O O O O Si Si O O O O O Si Si Si Si O O O O O Hf O Hf O Hf O O O O Hf O O O Hf O O O Hf Hf O O O O O Hf O O O Hf O O O O O Hf Hf Hf Hf Hf Hf O O Hf O O O O Hf Hf O Hf O O Hf O Hf O O O O Hf Hf Hf O O O O O Ti Li O O O Li Ti Li O O O O O Li Ti O Ti", "tags": "110001111000001110101000011001101010100010010100000011001001111111111100121211121111221212211211111221221222122112122122212212122222111122121211111111111111111111", "positions_angstrom": [[3.874, 10.148, 12.93], [7.365, 3.655, 10.836], [5.775, 4.204, 5.548], [0.482, 7.724, 6.192], [7.397, 4.171, 7.558], [2.831, 3.656, 9.957], [4.526, 7.319, 11.615], [4.318, 9.087, 14.055], [3.196, 1.608, 11.685], [7.151, 4.893, 6.112], [1.87, 5.605, 8.427], [2.647, 4.184, 8.437], [4.549, 8.046, 6.45], [10.038, 4.964, 7.423], [6.842, 2.618, 9.666], [7.374, 5.059, 10.062], [6.666, 6.44, 9.668], [0.224, 9.252, 5.647], [7.813, 7.532, 9.421], [6.677, 8.81, 7.562], [9.572, 0.614, 11.939], [1.114, 0.074, 6.1], [10.056, 5.0, 5.792], [2.691, 8.866, 8.353], [0.391, 0.531, 7.468], [2.558, 3.946, 12.601], [2.375, 2.918, 11.315], [0.072, 7.45, 7.767], [1.223, 1.496, 5.319], [10.198, 5.895, 9.944], [1.368, 9.213, 12.845], [8.544, 4.627, 5.288], [2.508, 8.84, 9.956], [0.797, 4.043, 5.312], [0.8, 2.648, 11.341], [3.434, 2.932, 5.603], [6.831, 9.979, 10.018], [5.918, 7.465, 7.081], [4.088, 4.281, 7.702], [10.306, 6.548, 5.31], [3.432, 6.154, 11.667], [8.363, 1.619, 7.653], [0.286, 5.98, 8.448], [8.391, 4.031, 14.348], [2.669, 10.062, 6.153], [7.016, 3.347, 13.808], [9.507, 0.617, 8.276], [7.537, 9.067, 8.908], [5.611, 6.534, 8.373], [2.092, 7.518, 6.14], [8.942, 9.605, 8.38], [4.738, 3.371, 6.506], [9.306, 1.886, 15.526], [9.944, 1.37, 9.591], [7.131, 2.637, 8.043], [1.788, 3.089, 7.565], [7.13, 1.715, 13.718], [5.706, 2.26, 7.276], [6.842, 6.506, 6.144], [5.858, 3.784, 14.885], [3.997, 8.493, 10.604], [9.909, 1.93, 11.066], [2.362, 5.543, 12.706], [5.902, 6.802, 11.042], [0.884, 6.165, 12.294], [1.476, 7.678, 10.272], [4.836, 7.815, 13.133], [2.128, 10.211, 10.711], [2.406, 0.165, 12.349], [0.237, 6.98, 11.021], [1.808, 2.898, 5.928], [3.081, 8.616, 6.787], [2.22, 2.456, 18.56], [2.217, 8.825, 22.448], [6.983, 0.664, 16.606], [5.717, 8.823, 22.444], [7.882, 9.565, 13.161], [2.407, 9.159, 17.06], [9.143, 0.536, 18.677], [3.968, 2.426, 22.01], [2.196, 10.372, 18.784], [3.923, 1.378, 18.266], [7.987, 8.878, 15.829], [1.97, 7.573, 18.308], [3.97, 3.895, 20.619], [7.47, 3.894, 20.628], [1.993, 3.843, 17.075], [2.226, 6.382, 22.393], [4.228, 8.073, 17.31], [0.467, 3.898, 20.632], [7.467, 2.421, 22.015], [8.285, 6.033, 16.324], [5.789, 0.084, 18.781], [9.217, 6.381, 22.4], [3.755, 6.447, 18.313], [0.511, 1.255, 18.343], [4.015, -0.005, 16.856], [3.024, 8.754, 14.983], [1.168, 0.445, 16.542], [2.221, 3.574, 22.44], [7.472, 1.169, 20.429], [5.849, 9.402, 17.029], [3.976, 6.424, 20.434], [0.46, 1.172, 20.434], [3.773, 2.699, 16.602], [5.72, 5.013, 20.916], [0.465, 9.144, 20.634], [7.47, 6.422, 20.438], [2.468, 6.11, 14.19], [3.966, 9.143, 20.628], [9.216, 3.573, 22.448], [9.238, 3.994, 16.183], [5.379, 3.901, 16.814], [3.969, 7.675, 22.021], [1.314, 7.767, 14.243], [0.467, 7.677, 22.028], [9.218, 5.014, 20.924], [0.755, 8.261, 16.094], [5.719, 1.13, 22.38], [7.468, 7.674, 22.024], [3.966, 1.169, 20.428], [9.552, 7.587, 17.961], [7.47, 9.141, 20.63], [5.719, 6.379, 22.394], [8.034, 0.374, 14.87], [0.466, 2.426, 22.018], [5.748, 5.408, 18.48], [5.718, 10.257, 20.911], [0.47, 6.424, 20.442], [9.216, 8.825, 22.452], [2.216, 10.261, 20.917], [5.715, 3.572, 22.441], [7.645, 6.354, 18.277], [6.764, 8.038, 18.096], [5.546, 2.614, 18.433], [10.482, 2.992, 17.59], [2.216, 1.134, 22.385], [9.216, 10.261, 20.918], [7.358, 1.587, 18.321], [2.221, 5.014, 20.918], [9.316, 5.242, 18.867], [9.214, 1.131, 22.391], [9.783, 7.621, 14.168], [0.444, 5.4, 16.739], [9.982, 10.299, 14.447], [9.296, 7.683, 15.989], [5.063, 10.224, 10.426], [6.576, 3.777, 12.255], [1.706, 1.081, 13.574], [3.722, 5.173, 16.79], [6.918, 8.192, 14.005], [0.384, 6.374, 18.364], [7.519, 0.221, 11.636], [8.818, 3.096, 11.261], [1.251, 3.08, 15.308], [5.63, 9.388, 14.926], [7.616, 3.412, 17.246], [2.116, 5.149, 18.805], [2.776, 2.694, 14.132], [0.56, 1.32, 15.039], [9.677, 8.065, 11.504], [9.65, 9.421, 12.776]]}, "run_times": ["melt and quench of 2 cells with the learned potential PET-MAD, 64 runs (162 atoms): 2,114 to 5,623 s each on 4 vCPUs (AMD EPYC, Intel Xeon).", "r²SCAN relaxation, 128 runs (162 atoms): 72 to 1,006 s each on 16 vCPUs (AMD EPYC, Intel Xeon).", "HSE06 single point, 4 runs (162 atoms): 407 to 1,090 s each on 16 vCPUs (AMD EPYC, Intel Xeon)."]}